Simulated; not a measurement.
{"material": "amorphous Ta₆₀Ti₄₀ oxide", "nominal_atomic_percent": {"O": 69.7, "Ta": 18.18, "Ti": 12.12}, "how_its_cells_were_made": "The learned potential PET-MAD-S 1.6 cooled 6 melts of about 99 atoms (starting temperature 3900 to 4400 K) at 86 to 96 K/ps, with its pressure corrected to DFT's, to 45% of their starting temperature, and then to 300 K in a few ps. VASP, in r²SCAN+rVV10 without spin, then relaxed each glass's atoms and volume at 0 K. Springs kept the hot anions from pairing. So fast a quench leaves more disorder than a real glass has, and the composition may really crystallise or unmix.", "cell": "Number 4 of 6. One cell's values scatter about the glass's.", "atoms_in_the_cell": {"O": 69, "Ta": 18, "Ti": 12}, "structure": {"method": "A learned potential's quench, last relaxed in r²SCAN+rVV10 by our DFT code.", "cubic_cell_side_angstrom": 10.991, "positions_angstrom": {"O": [[3.05, 2.02, 4.53], [2.71, 0.44, 10.65], [0.65, 3.26, 4.96], [5.67, 6.9, 1.64], [2.35, 8.94, 0.6], [1.0, 9.04, 6.73], [9.12, 1.42, 10.35], [4.93, 9.91, 0.65], [2.27, 8.17, 3.94], [0.34, 5.56, 8.48], [5.36, 0.53, 3.3], [2.34, 7.11, 8.39], [3.57, 1.52, 1.62], [9.76, 7.57, 7.39], [3.28, 10.34, 4.9], [3.05, 6.77, 1.82], [3.49, 1.03, 7.07], [0.22, 7.87, 2.18], [1.08, 2.39, 10.5], [7.36, 4.21, 1.08], [8.82, 6.4, 9.7], [5.32, 9.17, 8.25], [8.63, 9.87, 6.27], [5.79, 9.41, 5.24], [7.9, 10.04, 2.14], [10.06, 4.25, 1.63], [7.68, 0.28, 4.28], [4.79, 8.97, 2.93], [10.81, 1.68, 2.43], [4.38, 7.57, 10.25], [5.98, 4.65, 6.1], [9.87, 1.14, 4.74], [8.28, 1.84, 1.89], [0.94, 6.5, 5.73], [7.73, 3.67, 9.56], [4.13, 4.43, 2.3], [8.7, 6.6, 2.25], [1.98, 10.96, 2.64], [7.16, 7.73, 6.69], [0.53, 0.09, 9.0], [8.66, 4.53, 7.1], [4.98, 0.55, 9.37], [1.78, 5.02, 0.08], [9.26, 8.58, 0.49], [4.87, 6.3, 7.87], [6.72, 0.39, 7.07], [10.31, 3.65, 9.51], [1.11, 2.76, 7.89], [4.65, 6.62, 4.36], [0.53, 10.73, 0.56], [7.6, 2.47, 5.7], [3.16, 3.97, 6.25], [10.32, 10.09, 2.77], [10.24, 8.0, 4.34], [1.2, 0.65, 6.12], [3.57, 8.44, 6.52], [5.4, 3.0, 8.1], [6.05, 1.78, 0.26], [1.69, 3.17, 2.03], [3.12, 4.32, 8.83], [8.59, 6.08, 5.15], [8.09, 9.31, 8.93], [0.25, 8.45, 9.42], [9.54, 1.48, 7.57], [1.09, 5.33, 3.16], [9.21, 3.87, 3.93], [7.85, 8.47, 3.97], [6.84, 4.83, 3.6], [2.8, 9.73, 8.58]], "Ta": [[9.22, 8.39, 2.47], [0.73, 7.24, 7.43], [8.58, 0.87, 6.07], [1.87, 2.46, 6.09], [6.44, 9.98, 3.49], [9.4, 8.16, 9.69], [0.04, 3.48, 3.08], [6.92, 9.43, 7.43], [8.8, 7.81, 5.68], [2.41, 10.29, 6.67], [4.08, 8.38, 4.72], [7.7, 4.34, 5.44], [4.51, 4.5, 7.4], [7.66, 2.56, 0.18], [9.18, 0.62, 2.98], [10.56, 1.68, 9.18], [4.24, 8.07, 1.02], [1.36, 4.21, 9.42]], "Ti": [[5.31, 5.64, 2.91], [8.46, 4.81, 2.37], [1.65, 9.96, 9.98], [1.71, 1.41, 1.06], [8.98, 4.74, 8.85], [1.07, 9.58, 1.86], [0.87, 7.07, 3.9], [5.15, 1.24, 7.81], [2.45, 5.02, 1.79], [4.02, 7.79, 8.43], [3.54, 0.75, 3.46], [4.54, 0.58, 0.19]]}}, "density": {"method": "The volume that VASP's r²SCAN+rVV10 gave after the learned potential's quench.", "known_error": "It was 4% from the measured density (root mean square) in 45 oxide glasses and dense films.", "g_per_cm3": 6.17}, "thermal_conductivity": {"method": "Calculated by the harmonic theory of Allen and Feldman, in r²SCAN+rVV10 without spin, by our plane-wave PAW DFT code. That relaxed the cell's atoms again at its volume, to 0.003 eV/Å, and found its force constants by perturbation theory, at 500 eV and Γ. They were interpolated to 4×4×4 wavevectors, with the long-ranged forces of the Born charges. A mode's diffusivity sums its couplings to the others by the heat flux, and we gave that sum's delta function a Gaussian's standard deviation of 1.2 meV, which is four spacings of the lower half of the modes. The modes have Bose–Einstein statistics, and the structure is frozen at every temperature. Anharmonicity, the long free paths of sound waves, any electrons' heat and a film's interfaces are left out.", "known_error": "It usually reads low, and it failed its check on films. For about 55 bulk oxide glasses at room temperature, it gave a median 0.8 of the measured value, and 0.65 to 1.1 for eight in ten. About a quarter of those were measured as diffusivities, which we multiplied by our own heat capacities. For 19 oxide and nitride films the median was 0.8 too, but that range was 0.5 to 1.6, and it predicted the changes between one laboratory's films no better than assuming none. In–Zn and In–Ga–Zn oxides read 0.45 to 0.75, and no oxide of Hf or Zr could be checked. Other temperatures are nearly unchecked, and the cold values can be much lower still, as Si₃N₄'s was at 100 K.", "at_300_k_w_per_m_k": 0.774, "along_x_y_and_z_at_300_k_w_per_m_k": [0.711, 0.793, 0.818], "by_temperature_w_per_m_k": {"100 K": 0.382, "150 K": 0.529, "200 K": 0.636, "250 K": 0.715, "300 K": 0.774, "400 K": 0.851, "500 K": 0.896, "600 K": 0.925}}, "dielectric_response": {"method": "Perturbation theory in r²SCAN+rVV10 by our DFT code, on a shifted 2×2×2 mesh, with the ions' part from the harmonic modes at Γ. One soft mode can dominate that part in a cell.", "known_error": "These weren't themselves checked against measurements. In 356 oxide cells both constants were a median 2% above those of a method in VASP, whose static constant erred by about 25% against measured oxides. That one was 1.6 to 1.8 times too high for five of nine films with much La or Zr, and only 0.4 to 0.6 of the four highest measured constants, those of Nb₂O₅, SrTa₂O₆, LaLuO₃ and a bismuth borate.", "electronic_dielectric_constant": 4.59, "static_dielectric_constant": 23.3, "mean_born_charges_e": {"O": -2.59, "Ta": 6.52, "Ti": 5.1}}, "run_times": ["r²SCAN+rVV10 relaxation, perturbation theory with a field and Allen–Feldman sums in our DFT code (99 atoms): 710 s on 16 vCPUs (AMD EPYC)."]}